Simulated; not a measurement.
{"formula": "CoAuS2", "space_group": "P2/c", "property": "elastic stiffness", "method": {"name": "r²SCAN, from the stresses under strains of about 1% with the atoms relaxed, at 0 K", "program": "dft", "known_error": "In our tests of r²SCAN on semiconductors and insulators without moments, the bulk modulus was typically 6% from the measured one (167 crystals), and the shear modulus 4%, mostly too high (57). The strained cells have tetrahedra with Blöchl's correction."}, "notes": ["The constants are the independent ones, in Voigt's notation, with x along a and y in the plane of a and b.", "The first three moduli are a polycrystal's, as Hill's means of Reuss's and Voigt's bounds, and they give the sound speeds and the Debye temperature. The hydrostatic bulk modulus is a single crystal's, in the limit of zero pressure. The minimum conductivity is Cahill's estimate of what vibrations alone would carry in the same solid fully disordered, at high temperature, and isn't the crystal's.", "An elastically stable crystal can still have unstable vibrations.", "The values leave out spin–orbit coupling."], "caution": "The crystal's structure or ground state is in some doubt; see the notes after the results.", "structure": {"cell": {"a": 6.783, "b": 3.361, "c": 5.881, "beta": 97.93}, "sites": [["Co", "2e", 0, 0.249, 0.25], ["Au", "2b", 0.5, 0.5, 0], ["S", "4g", 0.1702, 0.2685, 0.9467]], "relaxed_in": "r²SCAN", "starting_structure": "a calculated one from the Alexandria database"}, "values": {"bulk_modulus_GPa": 116, "shear_modulus_GPa": 50.4, "young_modulus_GPa": 132, "poisson_ratio": 0.31, "elastically_stable": true, "elastic_constants_GPa": {"C11": 280, "C12": 85.0, "C13": 74.1, "C22": 170, "C23": 59.4, "C33": 192, "C44": 56.4, "C55": 32.6, "C66": 40.3, "C15": 18.9, "C25": 5.5, "C35": -10.1, "C46": 0.3}, "density_g_per_cm3": 8.0, "hydrostatic_bulk_modulus_GPa": 113, "bulk_modulus_bounds_GPa": [113, 120], "shear_modulus_bounds_GPa": [46.8, 54.1], "universal_anisotropy_index": 0.84, "bulk_over_shear_modulus": 2.31, "young_moduli_along_x_y_z_GPa": [214, 136, 156], "linear_compressibilities_along_x_y_z_per_TPa": [1.51, 3.97, 3.37], "longitudinal_sound_speed_km_per_s": 4.79, "transverse_sound_speed_km_per_s": 2.51, "mean_sound_speed_km_per_s": 2.81, "debye_temperature_K": 328, "minimum_lattice_thermal_conductivity_W_per_m_K": 0.84}, "ground_state": {"method": "r²SCAN", "program": "dft", "energy_above_hull_meV_per_atom": 68, "magnetic_order": "none"}, "notes_on_the_results": {"notes": ["The remaining notes are on the crystal's structure and ground state.", "The crystal lies 68 meV per atom above another structure of this formula, one from OQMD in space group R-3m.", "In r²SCAN, a gap as narrow as this crystal's is often half the real one, or less."]}, "run_times": {"this_property": ["r²SCAN relaxation in a fixed cell for the elastic constants, 8 runs (8 atoms, 2,400 k-points): from 28 s (3 steps) to 84 s (4 steps) on 16 vCPUs (Intel Xeon), summing to 6.8 min."]}}